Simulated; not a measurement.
{"formula": "Sr(OH)2", "space_group": "Pnma", "property": "a structure, formation energy and energy above competing phases from up to four learned potentials", "method": {"name": "a look by learned potentials, starting from the crystal as relaxed in r²SCAN", "program": "UPET 0.3.1; MACE 0.3.16; ASE 3.30", "run_in": "the learned potential PET-MAD", "as_run": ["Learned potentials relaxed the crystal again, with its symmetry kept, so the structure and all values here come from their relaxations and not from DFT's. They give no moments and no gap. This is PET-MAD's structure."], "in_general": "Up to four learned potentials, and not DFT, relax the crystal, its elements and its likeliest competing phases: PET-MAD 1.6 and PET-OMATPES, which learned r²SCAN, and PET-OMat and MACE-MPA-0, which learned PBE. The first that suits it gives the values. None has dispersion or tells magnetic orders apart. For nine in ten dense, nonmagnetic crystals, volume was within 1% of r²SCAN's, and energy above competing phases within 25 meV per atom. ASE relaxes each structure, and our own scripts compare their energies. A gas is taken as a solid, with a fixed correction to r²SCAN's gas in the potentials that learned that functional."}, "notes": ["potential | learned from | space group | volume (Å³ per atom) | formation energy (eV per atom) | height above the lowest mixture (meV per atom) | height above the formula's lowest other listed structure (meV per atom)", "Fixed settings of the potentials' relaxations of a crystal and its competing phases, unless a run says otherwise: BFGS moves the atoms and the cell together, in steps of up to 0.15 Å, until the forces are under 0.003 eV/Å or ten energies in a row lie within 0.04 meV per atom. It stops after 300 steps, or fewer in a cell of over 20 atoms, and has then settled only if its energy moved by under 2 meV per atom in the last fifth of those steps."], "values": {"volume_in_a_learned_potential_at_its_own_relaxed_structure_in_Å³_per_atom": 11.58, "formation_energy_in_a_learned_potential_at_its_own_relaxed_structures_in_eV_per_atom": -1.98, "energy_above_competing_phases_in_a_learned_potential_at_its_own_relaxed_structures_in_meV_per_atom": -52}, "structure": {"cell": {"a": 9.833, "b": 3.915, "c": 6.041}, "sites": [["Sr", "4c", 0.1602, 0.25, 0.102], ["O", "4c", 0.3737, 0.25, 0.8706], ["O", "4c", 0.3939, 0.25, 0.3473], ["H", "4c", 0.4093, 0.25, 0.1885], ["H", "4c", 0.4717, 0.25, 0.8718]], "relaxed_in": "r²SCAN", "starting_structure": "a calculated one from the Materials Project"}, "notes_on_the_results": {"notes": ["Learned potentials relaxed the crystal again, with its symmetry kept, so the structure and all values here come from their relaxations and not from DFT's. They give no moments and no gap. This is PET-MAD's structure.", "Relaxed Sr(OH)₂: space group Pnma, 20 atoms in the primitive cell, 11.58 Å³ per atom, 3.49 g/cm³", "{\"group\": \"Pnma\", \"cell\": {\"a\": 9.795, \"b\": 3.929, \"c\": 6.018}, \"sites\": [[\"Sr\", \"4c\", 0.1603, 0.25, 0.1014], [\"O\", \"4c\", 0.3745, 0.25, 0.8686], [\"O\", \"4c\", 0.3932, 0.25, 0.347], [\"H\", \"4c\", 0.4089, 0.25, 0.1876], [\"H\", \"4c\", 0.4729, 0.25, 0.8671]]}", "Neighbours: Sr has 7 O at 2.52 to 2.72 Å. O1 has 1 H at 0.96 Å and 3 Sr (1 at 2.52 and 2 at 2.56 Å). O2 has 1 H at 0.97 Å and 4 Sr (2 at 2.54, 1 at 2.64 and 1 at 2.72 Å). H1 has 1 O at 0.97 Å, and faces 1 O at 1.95 Å (O–H···O 161°). H2 has 1 O at 0.96 Å, and faces 2 O at 2.69 Å (O–H···O 119°). The shortest Sr–Sr distance is 3.90 Å.", "PET-MAD | r²SCAN | Pnma | 11.58 | −1.980 | −52 | −14", "PET-OMATPES | r²SCAN | Pnma | 11.58 | −1.955 | −52 | −17", "PET-OMat | PBE | Pnma | 12.12 | −1.838 | −43 | −4", "MACE-MPA-0 | PBE | Pnma | 12.33 | −1.802 | −47 | −11", "Each potential's energies are on its own scale. It relaxed the elements too, and the listed phases that were likeliest to compete: 7 compounds of other formulas and one other structure of this formula. In PET-MAD the energy above these competing phases is −52 meV per atom, which is the height above the mixture.", "In each potential, the lowest mixture is 60% Sr₃O(OH)₄ (structure by analogy, space group P-3m1) and 40% Sr(OH)₂·H₂O (from the Materials Project, space group Pmc2_1), by atoms. In each potential, the formula's lowest other listed structure is Sr(OH)₂ (structure by analogy, space group P-3m1).", "Relaxing the crystal took 18 steps in PET-MAD, 16 steps in PET-OMATPES (from PET-MAD's result), 25 steps in PET-OMat and 23 steps in MACE-MPA-0."]}, "run_times": {"this_calculation": ["The learned potentials MACE-MPA-0, PET-MAD, PET-OMat and PET-OMATPES, relaxation in each, 15 runs: from 16 s (1 atom) to 2.4 min (16 atoms) on 4 vCPUs, summing to 12 min."]}}